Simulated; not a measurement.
{"formula": "HgIn2Te4", "space_group": "I-42m", "property": "the elastic constants, and the bulk, shear and Young's moduli", "method": {"name": "small strains, starting from the crystal as relaxed in r²SCAN+D3", "program": "our DFT code", "run_in": "r²SCAN+D3", "as_run": ["Our DFT code strained the relaxed crystal, in r²SCAN+D3."], "in_general": "The cell is strained slightly along each independent direction, its atoms are relaxed, and the elastic constants are read from the stresses, in the ground state's own method and magnetic order. The moduli are Hill's means for a dense polycrystal at 0 K. They say how a perfect crystal gives at first, and nothing of when it yields or breaks. Our DFT code, VASP or ABINIT gives the forces and stresses, and our own scripts fit the constants to them. Outside our DFT code they also relax the atoms, and they correct VASP's stress for its cutoff.", "caveats": ["Two orderings of Hg and In have been reported. This is the one in I-42m, and the one in I-4 is calculated apart."]}, "notes": ["Our DFT code strained the relaxed crystal, in r²SCAN+D3."], "structure": {"cell": {"a": 6.221, "c": 12.69}, "sites": [["Hg", "2a", 0, 0, 0], ["In", "4d", 0, 0.5, 0.25], ["Te", "8i", 0.2789, 0.2789, 0.1135]], "relaxed_in": "r²SCAN+D3", "starting_structure": "a guess, made by ordering Hg and In as in a defect stannite, in the cell of an entry of the Crystallography Open Database"}, "values": {"bulk_modulus_in_GPa": 29, "shear_modulus_in_GPa": 15, "Young's_modulus_in_GPa": 38}, "notes_on_the_results": {"notes": ["Elastic constants in GPa (atoms relaxed under strains of about 1%, x along a and y in the plane of a and b): C₁₁ = 42.6, C₁₂ = 27.8, C₁₃ = 21.3, C₃₃ = 39.8, C₄₄ = 19.2, C₆₆ = 26.1.", "A polycrystal, by Hill's mean: bulk modulus 29.4 GPa, shear modulus 15.0 GPa, Young's modulus 38.4 GPa, Poisson's ratio 0.28."]}, "run_times": {"this_calculation": ["Our DFT code, r²SCAN+D3 relaxation in a fixed cell for the elastic constants, 4 runs (7 atoms, 200 k-points): from 28 s (6 steps) to 57 s (5 steps) on 16 vCPUs (AMD EPYC), summing to 2.7 min.", "Our DFT code, r²SCAN+D3 relaxation in a fixed cell for the elastic constants (7 atoms, 200 k-points, 1 step): 18 s on 4 vCPUs (AMD EPYC).", "Together these used 44 vCPU-minutes."]}}